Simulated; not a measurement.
{"what": "The passage of one Co atom through graphene with a divacancy.", "series": ["Metals through graphene with a divacancy (the metal changes)", "Co through openings in graphene (the opening changes)", "Co through sheets with a divacancy (the sheet changes)"], "method": "Plane-wave PAW DFT in our DFT code, with a smooth cutoff about 510 eV, Gaussian smearing of 0.05 eV, a dipole correction and a search for lower electronic states at each minimum and top. Structures, and every value that names no other method, are from r²SCAN+rVV10 on a shifted 2×2 k-mesh, at its own lattice constant. The values of HSE06+rVV10, rev-vdW-DF2, RPBE are single points at those structures, and not their own minima or saddles. HSE06's rVV10 has our DFT code's own fitted damping. RPBE has no dispersion. Each value under energies includes the change that r²SCAN+rVV10 gave on a shifted 4×4 k-mesh. The periodic cell is neutral, with one guest, and the sheet free-standing, with no substrate, metal film or field. Energies are static, with no zero-point or thermal terms, and with collinear spin and no spin–orbit coupling.", "search": "The learned potential PET-MAD-S 1.6 proposed the structures: it dropped the atom on up to ten spots of each face (or of one, where they're alike) and put it at 16 random places in the sheet, all within 2.5 Å of the defect's middle. The minima and tops given here were then relaxed in r²SCAN+rVV10, with every atom free and the cell fixed, the tops by a climbing elastic band. The atom was also dropped into the widest channel in r²SCAN+rVV10 itself. The path is the lowest over all those hops, which may be joined through copies by symmetry. Hops that looked far lower than the highest weren't climbed. No path was tried on which the atom stays behind in place of one of the sheet's, so a lower route may exist.", "lab_check": "The barriers are unchecked, as we found no measured one for a metal's passage through a known opening. Against related measurements, mostly on supported sheets or bulk crystals, r²SCAN+rVV10 missed two of our marks. Taking a top under the free atom's energy plus 0.3 eV as passable, it gave 4 of 5 reported outcomes (3 of them inferred with DFT's help), but not the only one that was blocked, Au at bilayer silica. For K on graphene it gave a binding 46% (0.46 eV) stronger, and a height just over 7% lower, than those on graphite, against marks of 25% and 7%. It met our marks on 6 bond lengths in graphene's holes (1.2% off on average; 4 are EXAFS fits of N-doped carbon powders) and on adatoms' sites and magnetism (5 of 6 right, but not Co's site).", "known_errors": "The search can miss a lower path or minimum. A second one, with other random starts and twice the effort, moved 5 of 58 random cases' barriers by over 0.1 eV: one down by 0.4 eV (53%), and four up by 8 to 14%. Another learned potential led DFT to a barrier over 0.1 eV lower in 2 of 27 (by 4 to 5%), and to such a deeper minimum in 1 of 28 (by 7% of its binding). Cells about twice as large moved 10 barriers by 0.05 eV on average (1.5% of their mean, but 45% of the smallest), and their binding energies by up to 7%, though the cases that depend most on the k-mesh weren't among them. In 4 cases VASP, on the same structures, differed by up to 0.02 eV in the barrier (at most 8%) and up to 0.13 eV in the binding energy (29% of that one).", "definitions": "A minimum counts if the guest has pulled none of the sheet's atoms from its place and lies within 3.3 Å of the defect's axis, or else only where no other was found. A landing is the lowest such one that an atom dropped from that side relaxed into, which can lie within the sheet, or at which the proposed paths stopped at over 0.5 Å from the middle on that side, if the way from there has the same top. A barrier is the path's top over that landing, so it leaves out the energy to get away again afterwards. The binding energy is the free atom's and the empty sheet's, less that of the deepest minimum that counts, which needn't lie on the path. A height is over the sheet's middle plane, as that lies about the atom. The solid metal is hcp Co.", "empty_sheet": {"cell": "C70", "unstrained_lattice_constant_A": 2.455, "faces_are_alike": true, "widest_straight_channel_radius_to_the_nuclei_A": 1.77, "buckling_A": 0.01, "cell_moment_muB": {"r²SCAN+rVV10": 0.0, "HSE06+rVV10": 0.0, "rev-vdW-DF2": 0.0, "RPBE": 0.0}, "work_function_of_the_upper_face_eV": 4.47, "about": "This is the lowest form that was found from starts near the plain cut. One whose atoms have hopped to other sites could be lower.", "largest_move_as_the_opening_relaxed_A": 0.34}, "free_atom_moment_muB": {"r²SCAN+rVV10": 3.0, "HSE06+rVV10": 3.0, "rev-vdW-DF2": 3.0, "RPBE": 3.0}, "outcome": "A negative barrier means that those single points put the top's structure under the landing's, so that they show no barrier at that structure. In r²SCAN+rVV10 the opening holds the atom 5.3 eV more tightly than the perfect sheet does, so getting away costs more than passing.", "energies": {"barrier_from_above_eV": {"r²SCAN+rVV10": -0.03, "HSE06+rVV10": -0.06, "rev-vdW-DF2": 0.01, "RPBE": 0.01}, "binding_energy_eV": {"r²SCAN+rVV10": 6.09, "HSE06+rVV10": 5.44, "rev-vdW-DF2": 5.47, "RPBE": 4.45}, "top_over_the_free_atom_eV": {"r²SCAN+rVV10": -6.05, "HSE06+rVV10": -5.24, "rev-vdW-DF2": -5.91, "RPBE": -4.84}, "top_over_the_deepest_minimum_eV": {"r²SCAN+rVV10": 0.04, "HSE06+rVV10": 0.21, "rev-vdW-DF2": -0.44, "RPBE": -0.39}, "deepest_minimum_over_the_solid_metal_eV": {"r²SCAN+rVV10": -1.19}, "top_over_the_solid_metal_eV": {"r²SCAN+rVV10": -1.16}, "deepest_minimum_over_an_adatom_on_the_perfect_sheet_eV": {"r²SCAN+rVV10": -5.26, "HSE06+rVV10": -5.17, "rev-vdW-DF2": -4.69, "RPBE": -4.31}, "top_over_an_adatom_on_the_perfect_sheet_eV": {"r²SCAN+rVV10": -5.23, "HSE06+rVV10": -4.97, "rev-vdW-DF2": -5.13, "RPBE": -4.7}}, "agreement": {"barrier_from_above": "The 4 functionals span 0.07 eV, and differ in sign.", "binding_energy": "The 4 functionals span 1.64 eV (27% of r²SCAN+rVV10's value), and agree on the sign.", "top_over_the_free_atom": "The 4 functionals span 1.21 eV (20% of r²SCAN+rVV10's value), and agree on the sign."}, "landing_from_above": {"height_A": 0.53, "nearest_neighbours_A": {"C": [1.93, 1.93, 1.95, 1.95]}, "guest_hirshfeld_moment_muB": 1.37, "guest_bader_charge_e": 0.84, "sheet_bonds_opened": ["C–C from 1.81 to 2.52 Å", "C–C from 1.81 to 2.52 Å"], "largest_move_of_a_sheet_atom_A": 0.4, "cell_moment_muB": {"r²SCAN+rVV10": 1.0, "HSE06+rVV10": 1.0, "rev-vdW-DF2": 1.0, "RPBE": 1.0}, "about_the_moments": "On the finer k-mesh r²SCAN+rVV10 gives the cell 1.22 μB, so these moments, and the splitting of any levels, come partly from the coarser one.", "work_function_of_the_upper_face_eV": 4.55}, "deepest_minimum": {"height_A": 0.01, "nearest_neighbours_A": {"C": [1.9, 1.9, 1.9, 1.9]}, "guest_hirshfeld_moment_muB": 1.73, "guest_bader_charge_e": 1.02, "sheet_bonds_opened": ["C–C from 1.81 to 2.64 Å", "C–C from 1.81 to 2.64 Å"], "largest_move_of_a_sheet_atom_A": 0.47, "cell_moment_muB": {"r²SCAN+rVV10": 1.0, "HSE06+rVV10": 1.0, "rev-vdW-DF2": 1.02, "RPBE": 1.04}, "about_the_moments": "On the finer k-mesh r²SCAN+rVV10 gives the cell 1.28 μB, so these moments, and the splitting of any levels, come partly from the coarser one.", "work_function_of_the_upper_face_eV": 4.79}, "top_of_the_path": {"height_A": -0.51, "nearest_neighbours_A": {"C": [1.92, 1.92, 1.94, 1.94]}, "guest_hirshfeld_moment_muB": 1.43, "guest_bader_charge_e": 0.87, "sheet_bonds_opened": ["C–C from 1.81 to 2.55 Å", "C–C from 1.81 to 2.55 Å"], "largest_move_of_a_sheet_atom_A": 0.43, "cell_moment_muB": {"r²SCAN+rVV10": 1.0, "HSE06+rVV10": 1.0, "rev-vdW-DF2": 1.0, "RPBE": 1.0}, "about_the_moments": "On the finer k-mesh r²SCAN+rVV10 gives the cell 1.43 μB, so these moments, and the splitting of any levels, come partly from the coarser one.", "work_function_of_the_upper_face_eV": 4.79, "energy_of_bending_the_sheet_alone_eV": 2.47}, "path": {"about": "From above to below, in r²SCAN+rVV10, without the finer mesh. Energies count from the landing from above, and the images' include the smearing's entropy.", "steps": [{"minimum_eV": 0.0, "height_A": 0.53, "nearest_neighbours_A": {"C": [1.93, 1.93, 1.95, 1.95]}}, {"hop": "climbed", "top_eV": 0.02, "images_height_A": [0.53, 0.51, -0.06, -0.51, -0.53], "images_eV": [0.0, 0.02, -0.03, 0.02, 0.0], "images_cell_moment_muB": [1.0, 1.0, 1.0, 1.0, 1.0]}, {"minimum_eV": 0.0, "height_A": -0.53, "nearest_neighbours_A": {"C": [1.93, 1.93, 1.95, 1.95]}}], "crosses_this_far_from_the_axis_A": 0.0}, "structures": {"about": "Cartesian positions in Å, from r²SCAN+rVV10, of the guest and of 24 of the sheet's atoms about its way.", "cell": [[14.728, 0.0, 0.0], [-7.364, 12.755, 0.0], [0.0, 0.0, 14.0]], "empty": ["C -1.94 2.46 0.00", "C -0.87 1.54 0.00", "C -1.89 3.87 0.00", "C 1.89 -3.87 0.01", "C 0.87 -1.54 0.00", "C 1.94 -2.46 0.00", "C 1.77 0.02 0.00", "C 3.10 -0.45 0.00", "C 0.43 2.20 0.00", "C 1.69 1.48 0.00", "C 0.53 3.72 0.00", "C 3.20 -1.84 0.01", "C 4.29 0.30 0.00", "C 2.95 2.32 0.00", "C -4.29 -0.30 0.00", "C -4.23 -1.71 0.00", "C -2.95 -2.32 0.00", "C -3.10 0.45 0.00", "C -1.77 -0.02 0.00", "C -3.20 1.84 0.00", "C -0.53 -3.72 0.00", "C 0.64 -4.52 0.00", "C -1.69 -1.48 0.00", "C -0.43 -2.20 0.00"], "landing_from_above": ["Co 0.01 0.02 0.57", "C -1.81 2.46 0.03", "C -0.57 1.79 0.07", "C -1.83 3.89 0.00", "C 1.83 -3.89 0.01", "C 0.57 -1.78 0.09", "C 1.80 -2.46 0.04", "C 1.84 0.40 0.07", "C 3.03 -0.34 0.04", "C 0.61 2.51 0.01", "C 1.86 1.79 0.02", "C 0.62 3.92 -0.01", "C 3.05 -1.76 0.03", "C 4.28 0.36 0.02", "C 3.09 2.50 -0.01", "C -4.28 -0.36 0.02", "C -4.30 -1.78 0.00", "C -3.09 -2.50 0.00", "C -3.03 0.33 0.05", "C -1.83 -0.40 0.09", "C -3.05 1.76 0.03", "C -0.62 -3.92 -0.01", "C 0.61 -4.61 -0.01", "C -1.86 -1.79 0.03", "C -0.62 -2.51 0.02"], "deepest_minimum": ["Co 0.00 0.00 0.02", "C -1.78 2.47 0.09", "C -0.53 1.82 0.17", "C -1.82 3.90 0.09", "C 1.82 -3.90 -0.08", "C 0.53 -1.82 -0.15", "C 1.78 -2.47 -0.08", "C 1.84 0.45 0.17", "C 3.03 -0.30 0.09", "C 0.65 2.57 0.19", "C 1.90 1.85 0.19", "C 0.63 3.96 0.14", "C 3.01 -1.74 0.01", "C 4.28 0.38 0.09", "C 3.11 2.53 0.14", "C -4.28 -0.38 -0.08", "C -4.32 -1.79 -0.11", "C -3.11 -2.53 -0.14", "C -3.03 0.30 -0.08", "C -1.84 -0.45 -0.15", "C -3.01 1.74 0.01", "C -0.63 -3.96 -0.14", "C 0.61 -4.64 -0.11", "C -1.90 -1.85 -0.18", "C -0.65 -2.57 -0.18"], "top_of_the_path": ["Co 0.00 0.00 -0.59", "C -1.79 2.45 -0.08", "C -0.55 1.79 -0.14", "C -1.82 3.89 -0.04", "C 1.82 -3.89 -0.03", "C 0.55 -1.79 -0.14", "C 1.79 -2.45 -0.08", "C 1.83 0.42 -0.13", "C 3.03 -0.32 -0.07", "C 0.63 2.52 -0.05", "C 1.88 1.81 -0.04", "C 0.63 3.93 0.00", "C 3.04 -1.75 -0.07", "C 4.28 0.37 -0.01", "C 3.10 2.51 0.03", "C -4.28 -0.37 -0.01", "C -4.31 -1.78 0.03", "C -3.10 -2.51 0.03", "C -3.03 0.32 -0.07", "C -1.84 -0.42 -0.12", "C -3.04 1.75 -0.07", "C -0.62 -3.93 0.00", "C 0.61 -4.62 -0.01", "C -1.88 -1.81 -0.04", "C -0.63 -2.52 -0.04"]}, "run_times": ["relaxation with r²SCAN+rVV10 in our DFT code (2 atoms): 4 s on 8 vCPUs (AMD EPYC).", "starting structures, relaxed by the learned potential PET-MAD-S 1.6 (70 atoms): 71 s on 4 vCPUs (AMD EPYC).", "r²SCAN+rVV10 relaxations in our DFT code, with searches for lower electronic states, 22 runs (70 to 71 atoms): 85 to 706 s each on 16 vCPUs (AMD EPYC).", "a search for resting places and paths, by the learned potential PET-MAD-S 1.6 (71 atoms): 90 s on 8 vCPUs (Intel Xeon).", "r²SCAN+rVV10 climbing elastic band in our DFT code, with a search for lower electronic states at its top, 2 runs (71 atoms): 1,714 to 2,883 s each on 16 vCPUs (AMD EPYC).", "single points in our DFT code, with searches for lower electronic states, by r²SCAN+rVV10, rev-vdW-DF2, RPBE, 5 runs (1 to 71 atoms): 174 to 1,116 s each on 16 vCPUs (AMD EPYC).", "HSE06+rVV10 single point in our DFT code, started from r²SCAN+rVV10's, with searches for lower electronic states, 5 runs (1 to 71 atoms): 28 to 55 s each on one H200.", "single points in our DFT code, with searches for lower electronic states, by r²SCAN+rVV10 (70 atoms): 148 s on 16 vCPUs (AMD EPYC).", "r²SCAN+rVV10 relaxation of the solid metal in our DFT code (2 atoms): 12 s on 8 vCPUs (AMD EPYC)."]}